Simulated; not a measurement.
{"formula": "TiFeP", "space_group": "Pnma", "property": "dilute substitutional solute", "of": {"solute": "Al"}, "method": {"name": "r²SCAN supercell, relaxed in a fixed cell and corrected for its strain", "program": "dft", "known_error": "In pure non-magnetic metals, plain r²SCAN missed 22 measured heats of solution by 0.13 eV on average and up to 0.5, 32 changes of volume by 0.6 Å³ and up to 3.8, with transition metals' the worst, and 18 bindings with a vacancy by 0.07 eV and up to 0.2, and all three heats at saturation were 0.3 to 0.7 eV too high; no compound was checked; no magnet was checked in this functional."}, "notes": ["One atom of Al took the place of one of P or Ti or Fe in an antiferromagnetic supercell of 72 atoms that repeats every 9.4 Å, and the atoms were relaxed in the fixed cell. Each of three unlike sites was calculated.", "The remaining notes are on the crystal's structure and ground state.", "r²SCAN puts the magnetic metals Cr, Fe and Co too low in energy beside many of their compounds, so one that has been made can seem unstable, most of all where that element is among its competing phases.", "r²SCAN can give a metal moments that are too large, or that the real one lacks, and can choose the wrong order."], "structure": {"cell": {"a": 6.115, "b": 3.433, "c": 7.19}, "sites": [["Ti", "4c", 0.0344, 0.25, 0.1691], ["Fe", "4c", 0.1356, 0.25, 0.5634], ["P", "4c", 0.2604, 0.25, 0.8688]], "relaxed_in": "r²SCAN", "starting_structure": "a calculated one from the Materials Project"}, "values": {"replaces": "P", "heat_of_solution_from_its_element_eV": -0.01, "chemical_potential_of_the_replaced_atom_for_that_heat_from_its_element_eV": -2.33, "heat_of_solution_at_saturation_eV": 0.62, "change_of_volume_Å3_per_solute_atom": 5.9}, "ground_state": {"method": "r²SCAN", "program": "dft", "energy_above_hull_meV_per_atom": 16, "magnetic_order": "antiferromagnetic"}, "notes_on_the_results": {"notes": ["Its heat of solution on P is −0.01 eV, counted from fcc Al (space group Fm-3m). That is for the growth of the host that favours the solute most, with a chemical potential, counted from the element at 0 K, of −2.33 eV for P, in equilibrium with solid Ti₇P₄ from the Materials Project and solid TiFe₂ (structure by analogy). The heat would be 0.40 eV on Ti and 0.63 eV on Fe, in the growth that favours each. So those differences needn't be site preferences. The Al prefers the site of P to that of Fe by 0.94 eV where the host is grown poorest in P, the site of Ti to that of Fe by 0.47 eV where it is poorest in Ti, and the site of Fe to that of P by 0.18 eV where it is poorest in Fe. At saturation the heat on P is 0.62 eV, with chemical potentials, counted from the elements at 0 K, of −0.54 eV for Al and −2.24 eV for P, in equilibrium with solid Fe₃Al from our own calculations, solid Fe₂Al from Alexandria and solid Ti₇P₄ from the Materials Project. That heat depends on how stable solid Fe₃Al and solid Fe₂Al really are, for which only a predicted structure was used. The higher the heat at saturation, the less dissolves.", "With the Al on P, relaxing moves the nearest atoms: 4 Fe by 0.08 Å outwards; 5 Ti by 0.06 Å outwards. The Al ends 0.02 Å off the site, and as nearest neighbours has 4 Fe at 2.38 to 2.42 Å and 5 Ti at 2.58 to 2.63 Å. By the cell's stress and the host's bulk modulus, each atom of Al would swell the crystal by 5.9 Å³, or 47% of a mean atom's volume. For the fixed cell's strain, 0.01 eV has been taken off its energy there. The Al itself has next to no moment. The cell has a net moment of 0.16 μB.", "On Ti the Al would change the volume by −0.9 Å³, and has 5 P at 2.55 to 2.60 Å, 6 Fe at 2.64 to 2.93 Å and 2 Ti at 2.97 Å. On Fe it would change the volume by +3.2 Å³, and has 4 P at 2.38 to 2.41 Å, 2 Fe at 2.51 Å and 4 Ti at 2.76 to 2.80 Å.", "No site between the atoms was calculated. Each cell was relaxed again after the Al had been pushed 0.3 Å off its place, so that no symmetry could hold it. That gained no more than 0.02 eV. A lower form may still have been missed. Zero-point motion and the entropy of vibrations are left out.", "The remaining notes are on the crystal's structure and ground state.", "The crystal lies 16 meV per atom above another structure of this formula, one from the Materials Project in space group P-62m."]}, "run_times": {"this_property": ["Choice of a supercell: 2 s on 16 vCPUs (AMD EPYC).", "r²SCAN single point, 6 runs (spin-polarised): from 30 s (12 atoms, 900 k-points) to 9.0 min (72 atoms, 150 k-points) on 16 vCPUs (AMD EPYC), summing to 27 min.", "r²SCAN relaxation in a fixed cell, 9 runs (72 atoms, 3×3×3 k-mesh, spin-polarised): from 2.4 min (4 steps) to 4.2 min (5 steps) on 16 vCPUs, summing to 28 min.", "Together these used 15 vCPU-hours.", "Its runs, timed or not, include those on the perfect crystal, but not any shared ones behind its elements' energies and its competing phases."]}}